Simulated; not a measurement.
{"formula": "Ti4CrAl3", "space_group": "P4/mmm", "property": "plasma frequency and Fermi velocity", "method": {"name": "r²SCAN", "program": "The DFT code and BoltzTraP2 26.3.1", "known_error": "In our tests on 28 metals, its plasma frequencies missed the measured ones by 13% in the median and were mostly too high, most of all in the magnets Fe and FeSn, at 1.7 and 2.6 times the measured."}, "notes": ["BoltzTraP2 interpolated the bands from 396 irreducible k-points. The sums over the Fermi surface are at 300 K, without spin–orbit coupling. The plasma frequency is Drude's, unscreened. All electrons are taken to have one mean free path λ, which isn't calculated. Correlations that make electrons heavier are left out.", "These are the figures of the magnetic order that is given, and can change much with that order.", "The remaining notes are on the crystal's structure and ground state.", "r²SCAN puts the magnetic metals Cr, Fe and Co too low in energy beside many of their compounds, so one that has been made can seem unstable, most of all where that element is among its competing phases.", "r²SCAN can give a metal moments that are too large, or that the real one lacks, and can choose the wrong order."], "values": {"plasma_frequency_eV": 2.98, "rms_fermi_velocity_1e5_m_per_s": 2.95, "resistivity_times_mean_free_path_1e-16_ohm_m2": 17.8, "lowest_plasma_frequency_eV": 1.2, "highest_plasma_frequency_eV": 3.55, "resistivity_times_mean_free_path_along_best_axis_1e-16_ohm_m2": 12.7, "resistivity_times_mean_free_path_along_worst_axis_1e-16_ohm_m2": 84.4, "spin_polarisation_of_current_percent": 33}, "structure": {"cell": {"a": 3.074, "c": 13.191}, "sites": [["Ti", "2g", 0, 0, 0.1047], ["Ti", "2g", 0, 0, 0.3677], ["Cr", "1c", 0.5, 0.5, 0], ["Al", "1d", 0.5, 0.5, 0.5], ["Al", "2h", 0.5, 0.5, 0.2359]], "relaxed_in": "r²SCAN", "starting_structure": "a calculated one from the Alexandria database"}, "ground_state": {"method": "r²SCAN", "program": "dft", "energy_above_hull_meV_per_atom": 71, "magnetic_order": "ferrimagnetic"}, "notes_on_the_results": {"notes": ["The plasma frequency is 3.55 eV in the ab plane and 1.20 along c, with a root mean square of 2.98.", "The resistivity times λ is 12.7 × 10⁻¹⁶ Ω m² in the ab plane and 84.4 along c, with a harmonic mean of 17.8.", "The mean plasma frequency is 2.43 eV for the majority spin and 1.72 eV for the minority spin, which add in squares. In these sums the two spins have 0.44 and 0.17 states per eV and atom, with root-mean-square velocities of 2.82 and 3.25 × 10⁵ m/s. With one relaxation time, the current's spin polarisation is 33%, in favour of the majority spin."]}, "run_times": {"this_property": ["r²SCAN single point with band energies, 5 runs (8 atoms, 784 k-points, spin-polarised): from 8 s (bands at 77 k-points) to 22 s (bands at 320 k-points) on 16 vCPUs (AMD EPYC), summing to 78 s.", "BoltzTraP2, band interpolation and Boltzmann transport, 3 runs (8 atoms): from 4 s (14 bands, 396 irreducible k-points) to 5 s (15 bands, 180 irreducible k-points) on 4 vCPUs (AMD EPYC), summing to 14 s.", "Together these used 22 vCPU-minutes."]}}